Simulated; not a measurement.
{"formula": "TaNb2Ru", "space_group": "F-43m", "property": "plasma frequency and Fermi velocity", "method": {"name": "r²SCAN", "program": "The DFT code and BoltzTraP2 26.3.1", "known_error": "In our tests on 28 metals, its plasma frequencies missed the measured ones by 13% in the median and were mostly too high, most of all in the magnets Fe and FeSn, at 1.7 and 2.6 times the measured."}, "notes": ["BoltzTraP2 interpolated the bands from 256 irreducible k-points. The sums over the Fermi surface are at 300 K, without spin–orbit coupling. The plasma frequency is Drude's, unscreened. All electrons are taken to have one mean free path λ, which isn't calculated. Correlations that make electrons heavier are left out."], "structure": {"cell": {"a": 6.428}, "sites": [["Ta", "4a", 0, 0, 0], ["Nb", "4b", 0.5, 0.5, 0.5], ["Nb", "4c", 0.25, 0.25, 0.25], ["Ru", "4d", 0.75, 0.75, 0.75]], "relaxed_in": "r²SCAN", "starting_structure": "a calculated one from the Open Quantum Materials Database"}, "values": {"plasma_frequency_eV": 5.79, "rms_fermi_velocity_1e5_m_per_s": 6.13, "resistivity_times_mean_free_path_1e-16_ohm_m2": 9.67}, "ground_state": {"method": "r²SCAN", "program": "dft", "energy_above_hull_meV_per_atom": 18, "magnetic_order": "none"}, "notes_on_the_results": {"notes": ["On their own k-mesh, these sums have 0.57 states per eV and atom at the Fermi level."]}, "run_times": {"this_property": ["r²SCAN single point with band energies, 5 runs (4 atoms, 9×9×9 k-mesh): from 6 s (bands at 47 k-points) to 17 s (bands at 320 k-points) on 4 vCPUs (AMD EPYC), summing to 50 s.", "BoltzTraP2, band interpolation and Boltzmann transport, 3 runs (4 atoms): from 8 s (5 bands, 120 irreducible k-points) to 12 s (5 bands, 256 irreducible k-points) on 4 vCPUs (AMD EPYC), summing to 29 s.", "Together these used 5.3 vCPU-minutes."]}}